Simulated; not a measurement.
{"formula": "MgSe", "space_group": "Fm-3m", "property": "refractive index and optical absorption", "method": {"name": "r²SCAN by independent particles, moved to HSE06's gap, without excitons, local fields, phonons or spin–orbit coupling", "program": "dft", "known_error": "In our tests on 54 crystals with direct gaps over 1.2 eV, it missed the refractive index measured below the gap by 3% on average, while Abbe numbers were about a quarter too high, and absorption near the edge was often only half the measured."}, "notes": ["The onsets share the error of HSE06's gap. In our tests on 150 semiconductors to which it gave 1 to 4 eV, HSE06 missed the measured gap by 0.3 eV on average, and was up to about 1 eV too narrow in ionic ones.", "The remaining notes are on the crystal's structure and ground state.", "A real form can lie above another if it is made at high pressure or temperature. DFT can also misrank two forms, as r²SCAN puts rutile above anatase, and hcp Co above bcc.", "The gap in r²SCAN is typically 20 to 30% too narrow, by our tests."], "caution": "Some of these results are doubtful; see the notes after them.", "values": {"refractive_index_at_long_wavelengths": 2.43, "electronic_permittivity": 5.9, "refractive_index_at_589_nm": 2.55, "abbe_number": 16, "onset_of_direct_absorption_at_1_per_μm_eV": 3.55, "onset_above_band_gap_eV": 0.9, "onset_of_direct_absorption_at_10_per_μm_eV": 4.39, "direct_absorption_at_589_nm_per_μm": 0, "efficiency_of_an_ideal_solar_cell_0.5_μm_thick_by_direct_absorption_percent": 0.7}, "measured": ["Measured: electronic permittivity 5.9 (rock salt).", "Measured: electronic permittivity 5.95 (rock-salt).", "Measured: refractive index 2.48 (halite type, at 589 nm).", "Measured: refractive index 2.44 (rock salt, at 589 nm)."], "structure": {"cell": {"a": 5.473}, "sites": [["Mg", "4a", 0, 0, 0], ["Se", "4b", 0.5, 0.5, 0.5]], "relaxed_in": "r²SCAN", "starting_structure": "a measured one from the Crystallography Open Database"}, "ground_state": {"method": "r²SCAN", "program": "dft", "energy_above_hull_meV_per_atom": 11, "magnetic_order": "none"}, "notes_on_the_results": {"notes": ["Every transition is moved up by 0.09 eV, which makes the least direct gap 3.52 eV, as in HSE06. The band gap in HSE06 is 2.65 eV, and without phonons nothing is absorbed between the two.", "The transition across r²SCAN's least direct gap, at Γ, is allowed: its Kane energy 2|p|²/m is 17 eV, as a mean over polarisations. That is summed over the 3 transitions within about 0.03 eV of the lowest.", "Up to 11 eV, the mean ε₂, smoothed, has peaks of 18 at 6.1 eV and 11 at 7.5 eV.", "Sunlight (AM1.5G) offers 4.5 mA/cm² above the band gap of 2.65 eV, of which a film 500 nm thick on a mirror, with no reflection at its front, absorbs 0.3. With only the radiative loss of a perfect absorber with that gap, a film's efficiency would be 0.7%. That counts only direct absorption. With so indirect a gap a real film also absorbs with a phonon's help, as silicon does, and could be far more efficient.", "Spin–orbit coupling, which is left out, narrows the least direct gap by 0.15 eV, and may move the onsets by as much.", "The remaining notes are on the crystal's structure and ground state.", "The crystal lies 11 meV per atom above another structure of this formula, one from the Materials Project in space group P6_3mc."]}, "run_times": {"this_property": ["HSE06 single point with band energies (2 atoms, 6×6×6 k-mesh, bands at 1 k-point): 7 s on 16 vCPUs (Intel Xeon).", "r²SCAN single point with independent-particle optics, 2 runs (2 atoms, 7×7×7 k-mesh): 2 s (1 k-point for the optics, 5 empty bands) and 6 s (9 empty bands) on 4 vCPUs.", "Together these used 2.4 vCPU-minutes."]}}